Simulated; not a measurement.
{"formula": "AgH3F4", "space_group": "R-3c", "property": "band gap", "method": {"name": "HSE06, without phonons or spin–orbit coupling, but for the values that name the coupling", "program": "dft"}, "notes": ["The change that spin–orbit coupling makes to the gap is from HSE06 made self-consistent with it.", "Coordinates of k are in the reciprocal axes of the conventional cell."], "caution": "The crystal's structure or ground state is in some doubt; see the notes after the results.", "values": {"band_gap_eV": 4.75, "gap_type": "direct", "valence_top_at": "Γ", "conduction_bottom_at": "Γ", "least_direct_gap_eV": 4.75, "band_gap_with_spin_orbit_eV": 4.58, "least_direct_gap_with_spin_orbit_eV": 4.58}, "structure": {"cell": {"a": 7.092, "c": 10.974}, "sites": [["Ag", "6b", 0, 0, 0], ["H", "18e", 0.1983, 0, 0.25], ["F", "6a", 0, 0, 0.25], ["F", "18e", 0.3374, 0, 0.25]], "relaxed_in": "r²SCAN", "starting_structure": "a calculated one, made by putting other elements into a structure from the Materials Project or the Crystallography Open Database and relaxing it with the learned potential PET-OMat"}, "ground_state": {"method": "r²SCAN", "program": "dft", "energy_above_hull_meV_per_atom": 0, "band_gap_eV": 3.12, "magnetic_order": "none"}, "notes_on_the_results": {"notes": ["The valence bands are as high at the zone-boundary point k = (0, 0.5, 1), to within 0.01 eV.", "The remaining notes are on the crystal's structure and ground state.", "The crystal's relaxation moved far from the starting structure."], "on_the_method": {"known_error": "In our tests on ten ionic halides to which it gave 4 to 6 eV, HSE06 was 1.1 to 2.6 eV narrower than the measured band gap."}}, "run_times": {"this_property": ["HSE06 single point with band energies (16 atoms, 50 k-points, bands at 2 k-points): 9 s on 16 vCPUs (AMD EPYC).", "r²SCAN+SOC single point with band energies (16 atoms, 50 k-points, with a search for the band edges over many further k-points): 4 s on 16 vCPUs (AMD EPYC).", "HSE06+SOC single point with band energies (16 atoms, 50 k-points, bands at 1 k-point): 2.3 min on 16 vCPUs (Intel Xeon).", "Together these used 40 vCPU-minutes."]}}